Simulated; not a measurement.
{"formula": "CaAg3Ga2", "space_group": "P6/mmm", "property": "Bader charges", "method": {"name": "r²SCAN, with Bader's analysis of the density", "program": "our DFT code", "known_error": "In our tests on over 100 crystals, our DFT code's and VASP's mean charges of an element differed by 0.01 e in the median, and by about 0.3 e at most, in perchlorates, where our DFT code's match a calculation with all the electrons."}, "notes": ["A Bader charge is not an oxidation state: in a salt it's usually smaller, and in an alloy it also counts how the atoms share the space.", "Our own script averages the atoms' charges, and gives any maximum of the density on a bond between two like atoms of a non-metal or metalloid to those atoms.", "Electrons between the atoms, as in an electride, count as an atom's unless the density has a maximum there."], "values": {"mean_charges_e": {"Ca": 1.44, "Ag": -0.46, "Ga": -0.02}, "mean_basin_volumes_Å3": {"Ca": 15.3, "Ag": 22.3, "Ga": 18.4}}, "structure": {"cell": {"a": 5.661, "c": 4.286}, "sites": [["Ca", "1a", 0, 0, 0], ["Ag", "3g", 0.5, 0, 0.5], ["Ga", "2c", "1/3", "2/3", 0]], "relaxed_in": "r²SCAN", "starting_structure": "a calculated one from the Alexandria database"}, "ground_state": {"method": "r²SCAN", "program": "our DFT code", "energy_above_hull_meV_per_atom": 73, "magnetic_order": "none"}, "run_times": {"this_property": ["Our DFT code, r²SCAN single point with Bader charges (6 atoms, 972 k-points): 14 s on 4 vCPUs (AMD EPYC)."]}}